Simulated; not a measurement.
{"series": "A free film of a compound in the phase tetragonal (P4₂/nmc) with (101) faces, 5 layers of cations thick, at its crystal's own lattice, bare", "what_changes": "the compound", "about": "These values are gathered from the members' own records, and the series may have further members that aren't given here. A pair of members is compared in the methods that have both. The methods disagree on it if two put it in opposite orders, each by more than any stated margin, and it's otherwise too close to tell if one is within that margin. Signs are counted likewise. A percentage is null where the mean size is within the margin. Agreement between methods doesn't show that they're right.", "quantities": [{"quantity": "the mean surface energy of its two faces, in J/m²", "methods_and_checks": ["Single points, in VASP unless another code is named, on r²SCAN+rVV10 structures that the learned potential PET-MAD searched, at 0 K with static nuclei. One-shot HSE06 is HSE06's energy and levels on r²SCAN+rVV10's orbitals, without self-consistency. r²SCAN+rVV10's bare surface energies, as means over Wulff shapes, against 17 measured on oxides, nearly all by calorimetry on powders: 28% off on average (our mark is 25%), and 7 are too large in size; the changes between them are 79% off (mark 50%), and 37 of 49 go the right way. This missed our marks. The measurements disagree too: monoclinic ZrO2 has 3.45 J/m² by its heat of solution (Radha et al., 2009), and 1.93 by that of adsorbing water (Drazin and Castro, 2015). r²SCAN+rVV10's shifts of the outer atoms, against 18 from diffraction on TiO2, Al2O3, MgO and ZnO: 64% off on average (our mark is 40%), and 12 are too large in size; 16 of 18 have the right sign. This missed our marks. A search with twice the effort, from another seed, found a lower form, by over 0.02 J/m², in 0 of 40 bare films that keep their phase. The largest gain was 0.00 J/m², or 0% of their mean surface energy. The records give the forms so found, but a film with no such start may have missed as much."], "members": [{"member": "HfO2", "note": "A film that we count as having left this phase is 0.09 J/m² lower in r²SCAN+rVV10.", "r²SCAN+rVV10": 1.557, "r²SCAN": 1.316, "PBEsol": 1.242, "LDA": 1.477, "one-shot HSE06": 1.203}, {"member": "ZrO2", "r²SCAN+rVV10": 1.461, "r²SCAN": 1.239, "PBEsol": 1.191, "LDA": 1.411, "one-shot HSE06": 1.16}, {"member": "Hf0.5Zr0.5O2", "note": "A film that we count as having left this phase is 0.03 J/m² lower in r²SCAN+rVV10.", "r²SCAN+rVV10": 1.507, "r²SCAN": 1.276, "PBEsol": 1.217, "LDA": 1.444, "one-shot HSE06": 1.18}], "agreement": {"margin": 0.02, "all methods": {"on_each_member's_sign": {"agree": 3, "disagree": 0}, "on_each_pair's_order": {"agree": 2, "disagree": 0, "too_close_to_tell": 1}}, "r²SCAN against r²SCAN+rVV10": {"on_each_member's_sign": {"agree": 3, "disagree": 0}, "on_each_pair's_order": {"agree": 3, "disagree": 0}, "mean_difference": -0.231, "mean_absolute_difference_as_percent_of_the_mean_size": 15.3, "mean_absolute_difference_in_changes_between_members_as_percent_of_their_mean_size": 19.8}, "PBEsol against r²SCAN+rVV10": {"on_each_member's_sign": {"agree": 3, "disagree": 0}, "on_each_pair's_order": {"agree": 3, "disagree": 0}, "mean_difference": -0.292, "mean_absolute_difference_as_percent_of_the_mean_size": 19.3, "mean_absolute_difference_in_changes_between_members_as_percent_of_their_mean_size": 46.9}, "LDA against r²SCAN+rVV10": {"on_each_member's_sign": {"agree": 3, "disagree": 0}, "on_each_pair's_order": {"agree": 3, "disagree": 0}, "mean_difference": -0.0643, "mean_absolute_difference_as_percent_of_the_mean_size": 4.3, "mean_absolute_difference_in_changes_between_members_as_percent_of_their_mean_size": 31.2}, "one-shot HSE06 against r²SCAN+rVV10": {"on_each_member's_sign": {"agree": 3, "disagree": 0}, "on_each_pair's_order": {"agree": 2, "disagree": 0, "too_close_to_tell": 1}, "mean_difference": -0.327, "mean_absolute_difference_as_percent_of_the_mean_size": 21.7, "mean_absolute_difference_in_changes_between_members_as_percent_of_their_mean_size": 55.2}}}, {"quantity": "the film's energy over the compound's usual crystal, in meV per cation", "methods_and_checks": ["Single points, in VASP unless another code is named, on r²SCAN+rVV10 structures that the learned potential PET-MAD searched, at 0 K with static nuclei. One-shot HSE06 is HSE06's energy and levels on r²SCAN+rVV10's orbitals, without self-consistency. r²SCAN+rVV10's bare surface energies, as means over Wulff shapes, against 17 measured on oxides, nearly all by calorimetry on powders: 28% off on average (our mark is 25%), and 7 are too large in size; the changes between them are 79% off (mark 50%), and 37 of 49 go the right way. This missed our marks. The measurements disagree too: monoclinic ZrO2 has 3.45 J/m² by its heat of solution (Radha et al., 2009), and 1.93 by that of adsorbing water (Drazin and Castro, 2015). r²SCAN+rVV10's shifts of the outer atoms, against 18 from diffraction on TiO2, Al2O3, MgO and ZnO: 64% off on average (our mark is 40%), and 12 are too large in size; 16 of 18 have the right sign. This missed our marks. A search with twice the effort, from another seed, found a lower form, by over 0.02 J/m², in 0 of 40 bare films that keep their phase. The largest gain was 0.00 J/m², or 0% of their mean surface energy. The records give the forms so found, but a film with no such start may have missed as much."], "members": [{"member": "HfO2", "note": "A film that we count as having left this phase is 0.09 J/m² lower in r²SCAN+rVV10.", "r²SCAN+rVV10": 562.2, "r²SCAN": 514.6, "PBEsol": 481.3, "LDA": 526.8, "one-shot HSE06": 491.0}, {"member": "ZrO2", "r²SCAN+rVV10": 475.5, "r²SCAN": 431.3, "PBEsol": 416.7, "LDA": 455.2, "one-shot HSE06": 425.8}, {"member": "Hf0.5Zr0.5O2", "note": "A film that we count as having left this phase is 0.03 J/m² lower in r²SCAN+rVV10.", "r²SCAN+rVV10": 519.0, "r²SCAN": 473.2, "PBEsol": 449.1, "LDA": 491.0, "one-shot HSE06": 457.9}], "agreement": {"margin": 3.0, "all methods": {"on_each_member's_sign": {"agree": 3, "disagree": 0}, "on_each_pair's_order": {"agree": 3, "disagree": 0}}, "r²SCAN against r²SCAN+rVV10": {"on_each_member's_sign": {"agree": 3, "disagree": 0}, "on_each_pair's_order": {"agree": 3, "disagree": 0}, "mean_difference": -45.9, "mean_absolute_difference_as_percent_of_the_mean_size": 8.8, "mean_absolute_difference_in_changes_between_members_as_percent_of_their_mean_size": 3.9}, "PBEsol against r²SCAN+rVV10": {"on_each_member's_sign": {"agree": 3, "disagree": 0}, "on_each_pair's_order": {"agree": 3, "disagree": 0}, "mean_difference": -69.9, "mean_absolute_difference_as_percent_of_the_mean_size": 13.5, "mean_absolute_difference_in_changes_between_members_as_percent_of_their_mean_size": 25.5}, "LDA against r²SCAN+rVV10": {"on_each_member's_sign": {"agree": 3, "disagree": 0}, "on_each_pair's_order": {"agree": 3, "disagree": 0}, "mean_difference": -27.9, "mean_absolute_difference_as_percent_of_the_mean_size": 5.4, "mean_absolute_difference_in_changes_between_members_as_percent_of_their_mean_size": 17.4}, "one-shot HSE06 against r²SCAN+rVV10": {"on_each_member's_sign": {"agree": 3, "disagree": 0}, "on_each_pair's_order": {"agree": 3, "disagree": 0}, "mean_difference": -60.7, "mean_absolute_difference_as_percent_of_the_mean_size": 11.7, "mean_absolute_difference_in_changes_between_members_as_percent_of_their_mean_size": 24.8}}}, {"quantity": "the film's gap, in eV", "methods_and_checks": ["Single points, in VASP unless another code is named, on r²SCAN+rVV10 structures that the learned potential PET-MAD searched, at 0 K with static nuclei. One-shot HSE06 is HSE06's energy and levels on r²SCAN+rVV10's orbitals, without self-consistency. The crystals' ionisation energies in HSE06, one-shot or self-consistent, against 9 from photoemission on oxides and GaN: 7% off on average (our mark is 10%), and 3 are too large in size; the changes between them are 71% off (mark 50%), and 24 of 27 go the right way. This missed our marks. A search with twice the effort, from another seed, found a lower form, by over 0.02 J/m², in 0 of 40 bare films that keep their phase. The largest gain was 0.00 J/m², or 0% of their mean surface energy. The records give the forms so found, but a film with no such start may have missed as much. One-shot gaps are wider than self-consistent ones by 10% in TiO2, 32% in CeO2, and within 5% of them in our other compounds that had both."], "members": [{"member": "HfO2", "note": "A film that we count as having left this phase is 0.09 J/m² lower in r²SCAN+rVV10.", "r²SCAN+rVV10": 4.77, "one-shot HSE06": 6.0}, {"member": "ZrO2", "r²SCAN+rVV10": 4.22, "one-shot HSE06": 5.45}, {"member": "Hf0.5Zr0.5O2", "note": "A film that we count as having left this phase is 0.03 J/m² lower in r²SCAN+rVV10.", "r²SCAN+rVV10": 4.38, "one-shot HSE06": 5.63}], "agreement": {"margin": 0.05, "one-shot HSE06 against r²SCAN+rVV10": {"on_each_member's_sign": {"agree": 3, "disagree": 0}, "on_each_pair's_order": {"agree": 3, "disagree": 0}, "mean_difference": 1.24, "mean_absolute_difference_as_percent_of_the_mean_size": 27.7, "mean_absolute_difference_in_changes_between_members_as_percent_of_their_mean_size": 3.6}}}, {"quantity": "the crystal's ionisation energy through the film's faces, as their mean, in eV", "methods_and_checks": ["Single points, in VASP unless another code is named, on r²SCAN+rVV10 structures that the learned potential PET-MAD searched, at 0 K with static nuclei. One-shot HSE06 is HSE06's energy and levels on r²SCAN+rVV10's orbitals, without self-consistency. The crystals' ionisation energies in HSE06, one-shot or self-consistent, against 9 from photoemission on oxides and GaN: 7% off on average (our mark is 10%), and 3 are too large in size; the changes between them are 71% off (mark 50%), and 24 of 27 go the right way. This missed our marks. A search with twice the effort, from another seed, found a lower form, by over 0.02 J/m², in 0 of 40 bare films that keep their phase. The largest gain was 0.00 J/m², or 0% of their mean surface energy. The records give the forms so found, but a film with no such start may have missed as much. One-shot gaps are wider than self-consistent ones by 10% in TiO2, 32% in CeO2, and within 5% of them in our other compounds that had both."], "members": [{"member": "HfO2", "note": "A film that we count as having left this phase is 0.09 J/m² lower in r²SCAN+rVV10.", "r²SCAN+rVV10": 7.68, "one-shot HSE06": 8.38}, {"member": "ZrO2", "r²SCAN+rVV10": 7.58, "one-shot HSE06": 8.3}, {"member": "Hf0.5Zr0.5O2", "note": "A film that we count as having left this phase is 0.03 J/m² lower in r²SCAN+rVV10.", "r²SCAN+rVV10": 7.64, "one-shot HSE06": 8.34}], "agreement": {"margin": 0.05, "one-shot HSE06 against r²SCAN+rVV10": {"on_each_member's_sign": {"agree": 3, "disagree": 0}, "on_each_pair's_order": {"agree": 1, "disagree": 0, "too_close_to_tell": 2}, "mean_difference": 0.707, "mean_absolute_difference_as_percent_of_the_mean_size": 9.3, "mean_absolute_difference_in_changes_between_members_as_percent_of_their_mean_size": 20.0}}}, {"quantity": "the mean surface stress, in N/m", "methods_and_checks": ["Single points, in VASP unless another code is named, on r²SCAN+rVV10 structures that the learned potential PET-MAD searched, at 0 K with static nuclei. One-shot HSE06 is HSE06's energy and levels on r²SCAN+rVV10's orbitals, without self-consistency. It hasn't been checked against measurements. A search with twice the effort, from another seed, found a lower form, by over 0.02 J/m², in 0 of 40 bare films that keep their phase. The largest gain was 0.00 J/m², or 0% of their mean surface energy. The records give the forms so found, but a film with no such start may have missed as much."], "members": [{"member": "HfO2", "note": "A film that we count as having left this phase is 0.09 J/m² lower in r²SCAN+rVV10.", "r²SCAN+rVV10": 5.72}, {"member": "ZrO2", "r²SCAN+rVV10": 4.88}, {"member": "Hf0.5Zr0.5O2", "note": "A film that we count as having left this phase is 0.03 J/m² lower in r²SCAN+rVV10.", "r²SCAN+rVV10": 5.32}]}]}